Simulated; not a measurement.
{"formula": "Sc6CoNi2", "space_group": "Immm", "property": "relaxed structure and formation energy", "method": {"name": "r²SCAN", "program": "dft", "known_error": "On magnetic metals in our tests, it missed measured formation enthalpies by 0.08 eV per atom and volumes by 2% on average. Its competing phases and elements may have used any of our builds. Put on one zero, their energies agreed within 0.13 meV per atom in nine of ten, but about one magnetic run in fifty ended in another state."}, "notes": ["A learned potential took the relaxation's first steps, and DFT finished it. No distortion of lower symmetry was looked for, except any that an order of spins or orbitals brings, so the crystal may be unstable against one.", "The hull is built from a list of measured and predicted phases of these elements, in the same method. Most of those were relaxed by a learned potential and then loosely by DFT, which in a few left the potential's cell as it was.", "In our tests the cohesive energies of 22 transition metals missed by 0.4 eV per atom on average, and a compound carries its elements' errors in proportion.", "The states at the Fermi level are averaged over about 0.1 eV.", "A label such as Sc1 counts that element's sites, in the structure's order.", "The formation energy is relative to hcp Sc (ferromagnetic in r²SCAN, unlike the real metal; the moments lower that metal by about 40 meV per Sc atom), ferromagnetic fcc Co (lower in r²SCAN than its usual form) and ferromagnetic fcc Ni.", "Our list of phases has no other structure of this formula, so none was compared.", "r²SCAN puts the magnetic metals Cr, Fe and Co too low in energy beside many of their compounds, so one that has been made can seem unstable, most of all where that element is among its competing phases. In our tests, the formation energies of CoSb, Co₂P, Zr₂Co, HfCo₂, FeGe, FeSi and Cr₃Si lay about 0.1 to 0.2 eV per atom above measured ones, but those of Pt's alloys with Cr or Fe (CrPt₃, FePt, FePt₃ and Fe₃Pt) lay about as far below.", "r²SCAN can give a metal moments that are too large, or that the real one lacks, and can choose the wrong order."], "structure": {"cell": {"a": 8.691, "b": 8.779, "c": 8.831}, "sites": [["Sc", "8l", 0, 0.3291, 0.2952], ["Sc", "8m", 0.1756, 0, 0.2618], ["Sc", "8n", 0.1883, 0.2574, 0], ["Co", "2a", 0, 0, 0], ["Co", "2d", 0.5, 0, 0.5], ["Ni", "4e", 0.3478, 0, 0], ["Ni", "4h", 0, 0.126, 0.5]], "relaxed_in": "r²SCAN", "before_relaxation": {"source": "a calculated one from the Alexandria database", "space_group": "Immm", "cell": {"a": 8.602, "b": 8.742, "c": 8.958}, "sites": [["Sc", "8l", 0, 0.3282, 0.2947], ["Sc", "8m", 0.1752, 0, 0.2585], ["Sc", "8n", 0.188, 0.2606, 0], ["Co", "2a", 0, 0, 0], ["Co", "2d", 0.5, 0, 0.5], ["Ni", "4e", 0.3468, 0, 0], ["Ni", "4h", 0, 0.1282, 0.5]]}}, "values": {"formation_energy_eV_per_atom": -0.257, "energy_above_hull_meV_per_atom": 38, "cohesive_energy_eV_per_atom": 4.5, "band_gap_eV": 0.0, "states_at_fermi_level_per_eV_per_atom": 0.77, "unenhanced_sommerfeld_coefficient_mJ_per_K2_per_mol_of_atoms": 1.8, "density_g_per_cm3": 4.4, "volume_Å3_per_atom": 18.72, "magnetic_order": "antiferromagnetic", "kind_of_order_is_decided_in_this_method": true, "net_moment_μB_per_formula_unit": 0.0, "dimensions_of_bonding": 3, "is_polar": false, "nearest_neighbours_Å": {"Ni–Ni": 2.21, "Sc–Ni": 2.54, "Sc–Co": 2.69}, "neighbours": {"Sc1": "3 Ni (1 at 2.54 and 2 at 2.70 Å), 9 Sc at 3.00 to 3.34 Å and 1 Co at 3.01 Å", "Sc2": "3 Ni (1 at 2.75 and 2 at 2.82 Å), 2 Co at 2.77 and 3.52 Å and 9 Sc at 3.05 to 3.28 Å", "Sc3": "2 Ni at 2.65 and 2.90 Å, 2 Co at 2.69 and 2.79 Å and 9 Sc at 3.14 to 3.34 Å", "Co1": "8 Sc (4 at 2.77 and 4 at 2.79 Å) and 2 Ni at 3.02 Å", "Co2": "12 Sc (4 at 2.69, 4 at 3.01 and 4 at 3.52 Å) [distorted icosahedron]", "Ni1": "1 Ni at 2.65 Å, 8 Sc (2 at 2.65, 4 at 2.70 and 2 at 2.75 Å) and 1 Co at 3.02 Å", "Ni2": "1 Ni at 2.21 Å and 8 Sc (2 at 2.54, 4 at 2.82 and 2 at 2.90 Å)"}, "lowest_mixture_of_other_formulas": [{"formula": "Sc3Ni", "space_group": "Pnma", "share_of_atoms": 0.667, "formation_energy_eV_per_atom": -0.257, "structure_is_by_analogy": true}, {"formula": "Sc3Co2Ni", "space_group": "P4/mmm", "share_of_atoms": 0.333, "formation_energy_eV_per_atom": -0.369, "structure_is_from": "Alexandria"}], "energy_above_that_mixture_meV_per_atom": 38}, "notes_on_the_results": {"notes": ["The relaxed crystal is itself among the listed phases, one from Alexandria."]}, "run_times": {"relaxation_and_ground_state": ["The learned potential PET-OMat, first guess at the structure, which DFT may not use (18 atoms): 10 s on 4 vCPUs (Intel Xeon).", "r²SCAN single point, 5 runs (spin-polarised): from 15 s (18 atoms, 3×3×3 k-mesh) to 96 s (36 atoms, 96 k-points, light settings) on 16 vCPUs, summing to 5.3 min.", "r²SCAN single point, 6 runs (18 atoms): from 36 s (192 k-points, light settings) to 2.8 min (256 k-points, spin-polarised) on 4 vCPUs (Intel Xeon), summing to 11 min.", "r²SCAN single point, 2 runs (36 atoms, 96 k-points, spin-polarised, light settings): 6 to 9 s each on one H100 GPU.", "r²SCAN relaxation (18 atoms, 108 k-points, spin-polarised, 6 steps): 6 s on one H100 GPU.", "r²SCAN relaxation, 2 runs (spin-polarised, 4 steps): 73 s (18 atoms, 108 k-points) and 1.8 min (36 atoms, 54 k-points) on 16 vCPUs.", "r²SCAN single point with band energies (36 atoms, 128 k-points, bands at 95 k-points, spin-polarised): 9 s on one H100 GPU.", "Together these used 3.0 vCPU-hours and 30 s of an H100."]}}